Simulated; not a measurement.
{"title": "Next cycle's ligand exchange, on α-cristobalite SiO₂(101) with 4.9 single silanols per nm²: first GeCl₄ binds at O–H and loses Cl as HCl; then H₂O replaces the grafted group's Cl with OH, releasing HCl (three times); and in this step Zr(NMe₂)₄ binds at the grafted group's O–H and loses NMe₂ as HNMe₂", "sort": "next cycle's ligand exchange", "process": "Steps of this sort occur in a precursor's half-cycle of atomic layer deposition. These molecules and this surface are one of many combinations that were calculated for comparison, and need not be a working process.", "equation": "Ge–O–H* + Zr(NMe₂)₄ → Ge–O–Zr(NMe₂)₃* + HNMe₂", "notation": "A star marks what is bound to the surface. The atoms before a grafted atom count the surface's hydrogens that its ligands have taken, and it may be bonded to more. NMe₂ is dimethylamido.", "surface": "α-cristobalite SiO₂(101) with 4.9 single silanols per nm², carrying the product of O–H* + GeCl₄ → O–GeCl₃* + HCl, and then of O–GeCl₃* + H₂O → O–GeCl₂(OH)* + HCl, and then of O–GeCl₂(OH)* + H₂O → O–GeCl(OH)₂* + HCl, and then of O–GeCl(OH)₂* + H₂O → O–Ge(OH)₃* + HCl. Its Ge atom is bonded to one O of the face's own", "molecules": ["GeCl₄, germanium tetrachloride", "H₂O, water", "Zr(NMe₂)₄, tetrakis(dimethylamido)zirconium (TDMAZ)", "HNMe₂, dimethylamine"], "series": [{"series": "on α-cristobalite SiO₂(101) with 4.9 single silanols per nm²: first GeCl₄ binds at O–H and loses Cl as HCl; then H₂O replaces the grafted group's Cl with OH, releasing HCl (three times); and in this step M(NMe₂)₄ binds at the grafted group's O–H and loses NMe₂ as HNMe₂", "what_changes": "the central atom M", "here": "Zr"}, {"series": "on α-cristobalite SiO₂(101) with 4.9 single silanols per nm²: first GeCl₄ binds at O–H and loses Cl as HCl; then H₂O replaces the grafted group's Cl with OH, releasing HCl (three times); and in this step ZrL₄ binds at the grafted group's O–H and loses L as HL", "what_changes": "the ligand L", "here": "NMe₂"}, {"series": "on α-cristobalite SiO₂(101) with 4.9 single silanols per nm², at a grafted M–OH: Zr(NMe₂)₄ binds at O–H and loses NMe₂ as HNMe₂", "what_changes": "the hydroxide or amide that is grafted beneath", "here": "Ge(OH)₃"}], "method": {"slab": "The slab was cut from the bulk crystal, with two sheets of tetrahedra. Its lowest layers are held at the bulk's places, and their cut bonds are capped with H. Its top was annealed with the learned potential PET-MAD-S 1.6, and r²SCAN+rVV10 then chose among several forms. The cell has r²SCAN+rVV10's own lattice constants. For this record DFT relaxed all but the 40 held atoms of the slab's 118 (GeSi₃₂H₁₈O₆₇), in a periodic cell of 12.86 by 12.86 Å at 99° (1.63 nm²) that is 30 Å high. Any DFT that went into making the slab beforehand, as for its lattice constants, was done in our DFT code, another plane-wave PAW code.", "dft": "Plane-wave PAW DFT in VASP 6.6.1, with a cutoff of 500 eV, the Γ point alone, Gaussian smearing of 0.01 eV and a dipole correction. Each gas is one molecule in a box, at the same cutoff. The PAW datasets are VASP's C_GW_new, Ge_d, H_GW, N_GW_new, O_GW_new, Si and Zr_sv_GW, whose projectors are applied in real space on slabs. Structures were converged on r²SCAN+rVV10's own forces, to 0.03 eV/Å unless a doubt says otherwise, by our optimiser, in which a learned potential only chooses the next point. Each energy is then a single point from a fresh start, with its total moment held at a whole number. Where a closed shell on a slab had orbitals that polarise easily, or a narrow gap, a start with opposed moments was tried too, and a triplet if that won, if the gap was narrow or, in r²SCAN+rVV10, if one atom had filled and empty levels close together. A molecule with a small gap was tried at other total moments. Other methods began from r²SCAN+rVV10's moments, and on a slab kept an open shell's total. The lowest state is given, and that search can miss a lower one. The values in HSE06-D3(BJ), rev-vdW-DF2 and RPBE are such single points on r²SCAN+rVV10's structures, and not those methods' own minima or saddles. RPBE has no dispersion term, so can put a state that dispersion binds, as it does a large adsorbed molecule, far too high. Short launches in RPBE start each run, seed its spins, and print the charges of r²SCAN+rVV10's orbitals, which they then hold still. Their energies and forces, of which VASP can warn, aren't used.", "search": "Paths were searched with the potential PET-MAD (PET-MAD-S 1.6, learned from r²SCAN without spin), with D3(BJ) added. From 8 choices of reacting atoms it relaxed 224 poses with the bonds half made, tried to climb from 32 of them to saddles, and drove the bonds from 20 other starts, and found 40 paths, repeats included. The choices were of these sorts: at an OH bonded to one Ge, with that group's own hydrogen; at an OH bonded to one Ge, with the proton of a neighbour, an OH bonded to one Ge. A second learned potential made 184 further searches for saddles and relaxed 200 poses of the adsorbed gas. One of the lowest paths was then tried in DFT. A lower path, or another reaction altogether, may exist. Any barrier between the gas and the path's start wasn't searched for in DFT.", "clusters": "A value “on a cluster” is the slab's in HSE06-D3(BJ), plus the named method's less HSE06-D3(BJ)'s on C8H28GeN4O2Zr, which is cut from each structure around the reacting atoms, with H on its 2 cut bonds. A gas is its own cluster. Those runs are PySCF's, all-electron and scalar-relativistic (X2C), with density fitting and no counterpoise correction. The functionals are in x2c-TZVPPall with added diffuse functions, and the VV10 and rVV10 terms are evaluated on densities that were converged without them. Whatever the cluster leaves out, such as most of a molecule's binding by dispersion, stays the hybrid's. As a test of the cut, the change from r²SCAN+rVV10 to HSE06-D3(BJ) in the reaction energy differs by 0.05 eV between cluster and slab, or 3% of that value. In six other cases, ωB97M-V's values on a cluster lay a mean 0.07 eV (6%) from its values on the whole slab in our DFT code, mostly binding more, and 0.19 eV (25%) for one adsorption.", "zero_point_terms": "They are harmonic, from the vibrations of 16 atoms at and around the reacting bonds, with all the others held. Each is for r²SCAN+rVV10's own states, and needn't suit a method whose value is between others. None is given for a value whose free molecule isn't wholly among those atoms. DFT's are from central differences of 0.03 Å, which soften the turning of an X–H, so that a free H₂'s or HF's reads up to about 200i cm⁻¹. "}, "known_errors": ["This sort of step missed our check against measurements. Against 4 measured apparent activation energies, of silanes with silica's OH and of water with Al–CH₃, with zero-point terms added, r²SCAN+rVV10 was off by 0.27 eV on average (31% of their mean size), and too low in 2. On the same structures the error was 0.26 eV (30%) in HSE06-D3(BJ), 0.28 eV (33%) in rev-vdW-DF2, 0.48 eV (56%) in RPBE. Of 5 differences over 0.3 eV between those cases, r²SCAN+rVV10 had the right sign in 3, and was off by 0.45 eV (55%) on average. One reference was measured in supercritical CO₂, and one is our slope through two measured rates. No barrier of a metal precursor, or on a nitride, was checked. As a rough test of energies, one molecule's ligand exchanges in r²SCAN+rVV10 released this share of a whole cycle's measured heat, which includes the film's condensation: 72% for Al₂O₃. These checks, and any counts of repeated searches, are from calculations in our DFT code, another code. On our DFT code's structures for 81 cases, VASP's barriers and energies differed from that code's by a mean 0.016 eV in r²SCAN+rVV10 (1.4% of their mean size), by 0.009 eV or less in HSE06-D3(BJ) and RPBE (under 1%), and by 0.031 eV in rev-vdW-DF2 (3%). In the 38 quickest of 64 cases that were repeated whole, r²SCAN+rVV10's values differed by a median 0.013 eV (1%). But three of those searches ended with another path or site, and had values up to fourfold, or 1.5 eV, apart.", "In 97 random steps of this kind, searched with one potential, a second search with twice the tries found a path more than 0.1 eV lower, or one with no barrier, in 16, where barriers averaged 0.9 eV. Three slower ones hadn't ended, and neither search can find a mechanism that wasn't among its routes.", "In our DFT code, a finer k-mesh moved barriers and reaction energies by under 0.01 eV on average (under 1%), and by 0.17 eV at most.", "Energies are electronic ones, extrapolated to no smearing, with no zero-point, thermal or entropy terms and no spin–orbit coupling. They hold for this slab and coverage, and the slab's size wasn't varied for this case."], "reacting_bonds": {"site_and_mechanism": "at an OH bonded to one Ge, with that group's own hydrogen", "bonds_to_form": ["H116–N121", "Zr119–O115"], "bonds_to_break": ["O115–H116"], "bonds_free_to_break_or_stay": ["Zr119–N121"]}, "outcome": "No barrier was found along this path. DFT followed it downhill to the reacted state. It starts 0.34 eV below the reactants apart, with the gas's nearest atom 2.5 Å from one of the surface's. The gas can also stay whole, as the adsorbed complex, and the barrier from that is unknown. The path's largest rise is from the path's end to the products apart.", "values": [{"quantity": "barrier from the path's start to its end", "definition": "No saddle was found, in r²SCAN+rVV10. The other methods didn't test that.", "eV": {"r²SCAN+rVV10": 0.0}}, {"quantity": "largest rise", "definition": "Each method's own largest rise from one state to a later one, between the reactants and the products, among the states that it calculated, but for the adsorbed complex. In r²SCAN+rVV10 it's from the path's end to the products apart.", "eV": {"r²SCAN+rVV10": 0.62, "HSE06-D3(BJ)": 0.59, "rev-vdW-DF2": 0.57, "RPBE": 0.0, "ωB97M-V on a cluster": 0.68}, "agreement": "The slab's 3 methods with dispersion span 0.05 eV, or 8% of r²SCAN+rVV10's value.", "zero_point_term_to_add_eV": {"r²SCAN+rVV10": -0.07}}, {"quantity": "adsorption energy", "definition": "The energy of the adsorbed complex less that of the reactants apart. It's negative where the gas binds, before it reacts. Only places near the reacting sites were searched.", "eV": {"r²SCAN+rVV10": -1.65, "HSE06-D3(BJ)": -1.53, "rev-vdW-DF2": -1.52, "RPBE": 0.11, "ωB97M-V on a cluster": -1.55}, "agreement": "The slab's 3 methods with dispersion agree on the sign, and span 0.13 eV, or 8% of r²SCAN+rVV10's value. RPBE, without dispersion, has the opposite sign to r²SCAN+rVV10."}, {"quantity": "reaction energy", "definition": "The energy of the products apart less that of the reactants apart. It's negative where the step releases energy. The surface after was relaxed from this path's end, and may not be in its lowest form.", "eV": {"r²SCAN+rVV10": -1.39, "HSE06-D3(BJ)": -1.41, "rev-vdW-DF2": -1.26, "RPBE": -0.77, "ωB97M-V on a cluster": -1.46}, "agreement": "The slab's 3 methods with dispersion agree on the sign, and span 0.15 eV, or 11% of r²SCAN+rVV10's value. RPBE, without dispersion, has the same sign as r²SCAN+rVV10."}, {"quantity": "reaction energy to the lowest product found", "definition": "The same equation's energy, to the lowest product of a separate search over sites and conformers, which a learned potential proposed and DFT relaxed. No path to that product was calculated. This case's series take this value. Its route or site, before it relaxed: at an OH bonded to one Ge, with that group's own hydrogen. In it O113 is bonded to Ge112 and Zr119; Zr119 is bonded to N139, N148, O113, N121 and O105. It's the lower of the two in r²SCAN+rVV10, but in RPBE the product of the plain reaction energy lies lower.", "eV": {"r²SCAN+rVV10": -1.58, "HSE06-D3(BJ)": -1.57, "rev-vdW-DF2": -1.4, "RPBE": -0.37}, "agreement": "The slab's 3 methods with dispersion agree on the sign, and span 0.18 eV, or 11% of r²SCAN+rVV10's value. RPBE, without dispersion, has the same sign as r²SCAN+rVV10."}, {"quantity": "reaction energy before anything leaves", "definition": "The energy of the path's end less that of the reactants apart.", "eV": {"r²SCAN+rVV10": -2.02, "HSE06-D3(BJ)": -2.0, "rev-vdW-DF2": -1.83, "RPBE": -0.7, "ωB97M-V on a cluster": -2.14}, "agreement": "The slab's 3 methods with dispersion agree on the sign, and span 0.19 eV, or 9% of r²SCAN+rVV10's value. RPBE, without dispersion, has the same sign as r²SCAN+rVV10."}, {"quantity": "desorption energy of what leaves", "definition": "The energy of the products apart less that of the path's end. It includes the surface's relaxation afterwards, and no barrier to it was searched for.", "eV": {"r²SCAN+rVV10": 0.62, "HSE06-D3(BJ)": 0.59, "rev-vdW-DF2": 0.57, "RPBE": -0.07, "ωB97M-V on a cluster": 0.68}, "agreement": "The slab's 3 methods with dispersion agree on the sign, and span 0.05 eV, or 8% of r²SCAN+rVV10's value. RPBE, without dispersion, has the opposite sign to r²SCAN+rVV10.", "zero_point_term_to_add_eV": {"r²SCAN+rVV10": -0.07}}], "notes": ["HSE06-D3(BJ)'s exact exchange is on VASP's coarser grid (PRECFOCK = Fast). "], "states": {"about": "All of these are r²SCAN+rVV10's, unless a key names another method. An atom's number is its place in the cell, and a bonded neighbour is any atom within about 1.3 times the sum of the covalent radii, which at a saddle can be a mere contact. Energies count from the surface before the step, with any arriving gas far away. Stiff vibrations are the harmonic ones above 1300 cm⁻¹, of the atoms around the reacting bonds alone. A slab's gap and edges are those of the whole thin slab at its k-points, surface states and underside included, so they aren't the material's own. Where a molecule has no bound empty level, its LUMO is a state of its box. The dipole is the whole cell's, and is positive where its positive end is on top. Bader's charges are from VASP's smooth valence density, in basins that critic2 found, and in tests lay up to 0.23 e from those of our DFT code (about 6% of Si's, and 10% of H's). ", "in_order": [{"state": "the surface before the step", "is": "a minimum", "lengths_Å": {"O115–H116": 0.96}, "stiff_vibrations_per_cm": [3806], "bonded_neighbours_Å": {"O115": "H116 0.96, Ge112 1.74", "H116": "O115 0.96"}, "bader_charges_e": {"O115": -1.24, "H116": 0.65}, "gap_eV": {"r²SCAN+rVV10": 6.47, "HSE06-D3(BJ)": 7.57}, "band_edges_from_the_vacuum_eV": {"r²SCAN+rVV10": {"highest_filled": -8.07, "lowest_empty": -1.61}, "HSE06-D3(BJ)": {"highest_filled": -9.01, "lowest_empty": -1.44}}, "dipole_e_Å": 0.05}, {"state": "the arriving gas", "is": "a molecule of ZrC₈H₂₄N₄", "lengths_Å": {"Zr119–N121": 2.06}, "bonded_neighbours_Å": {"Zr119": "N139 2.06, N121 2.06, N148 2.06, N130 2.06", "N121": "C122 1.44, C120 1.45, Zr119 2.06"}, "bader_charges_e": {"Zr119": 2.34, "N121": -1.3}, "homo_lumo_gap_eV": {"r²SCAN+rVV10": 4.11, "HSE06-D3(BJ)": 4.74}}, {"state": "the adsorbed complex", "is": "a minimum off the path, the lowest that was found with the gas whole, which may lie at another site", "energy_eV": -1.65, "lengths_Å": {"Zr119–N121": 2.02, "Zr119–O117": 2.43, "N130–H104": 1.51}, "bonded_neighbours_Å": {"H104": "O100 1.07", "O117": "H118 0.98, Ge112 1.79, Zr119 2.43", "Zr119": "N121 2.02, N148 2.06, N130 2.15, N139 2.16, O117 2.43", "N121": "C120 1.45, C122 1.45, Zr119 2.02", "N130": "C131 1.46, C129 1.46, Zr119 2.15"}, "bader_charges_e": {"H104": 0.62, "O117": -1.33, "Zr119": 2.37, "N121": -1.28, "N130": -1.29, "sum over the atoms from the gas": 0.23}, "gap_eV": {"r²SCAN+rVV10": 3.6, "HSE06-D3(BJ)": 4.42}, "dipole_e_Å": 0.35, "other_bonds_since_the_reactants": "O117–Zr119 formed"}, {"state": "the path's start", "is": "no minimum, but the point from which DFT's free relaxation began, as the potential's search placed it", "energy_eV": -0.34, "lengths_Å": {"H116–N121": 2.52, "Zr119–O115": 4.04, "O115–H116": 0.97, "Zr119–N121": 2.07}}, {"state": "the path's end", "is": "a minimum", "energy_eV": -2.02, "lengths_Å": {"H116–N121": 1.02, "Zr119–O115": 2.07, "O115–H116": 2.33, "Zr119–N121": 2.57}, "bonded_neighbours_Å": {"O115": "Ge112 1.69, Zr119 2.07", "H116": "N121 1.02", "Zr119": "N130 2.03, N148 2.07, N139 2.07, N121 2.57, O115 2.07, C129 2.81", "N121": "H116 1.02, C122 1.47, C120 1.47, Zr119 2.57"}, "bader_charges_e": {"O115": -1.3, "H116": 0.44, "Zr119": 2.42, "N121": -1.2}, "gap_eV": {"r²SCAN+rVV10": 3.06, "HSE06-D3(BJ)": 3.88}, "dipole_e_Å": 0.05}, {"state": "the surface after the step", "is": "a minimum", "lengths_Å": {"Zr119–O115": 2.03}, "bonded_neighbours_Å": {"O115": "Ge112 1.71, Zr119 2.03", "Zr119": "O115 2.03, N130 2.03, N148 2.04, N139 2.04"}, "bader_charges_e": {"O115": -1.29, "Zr119": 2.38}, "gap_eV": {"r²SCAN+rVV10": 3.67, "HSE06-D3(BJ)": 4.5}, "band_edges_from_the_vacuum_eV": {"r²SCAN+rVV10": {"highest_filled": -5.04, "lowest_empty": -1.37}, "HSE06-D3(BJ)": {"highest_filled": -5.68, "lowest_empty": -1.18}}, "dipole_e_Å": 0.22}, {"state": "the leaving gas", "is": "a molecule of C₂H₇N", "lengths_Å": {"H116–N121": 1.01}, "bonded_neighbours_Å": {"H116": "N121 1.01", "N121": "H116 1.01, C122 1.45, C120 1.45"}, "bader_charges_e": {"H116": 0.39, "N121": -1.14}, "homo_lumo_gap_eV": {"r²SCAN+rVV10": 5.13, "HSE06-D3(BJ)": 5.61}}]}, "structures": {"about": "Positions in Å of the reacting groups and the atoms that hold them, with the vacuum along +z. The slab is periodic in its plane, so two bonded atoms may be printed a cell apart. The minima and saddles are r²SCAN+rVV10's.", "the path's start": "Ge112 1.04 11.88 15.48; O115 0.88 10.72 16.77; H116 0.65 11.09 17.64; Zr119 1.51 9.85 20.66; C120 -0.13 12.30 20.64; N121 -0.11 10.97 20.04; C122 -1.41 10.58 19.53; H123 -0.33 13.09 19.90; H124 -0.89 12.38 21.43; H125 0.84 12.53 21.10; H126 -2.18 10.62 20.32; H127 -1.36 9.56 19.15; H128 -1.76 11.24 18.72; C129 1.95 7.53 18.68; N130 1.26 7.97 19.87; C131 0.46 6.93 20.46; H132 1.25 7.23 17.89; H133 2.58 8.33 18.27; H134 2.60 6.66 18.89; H135 -0.05 7.28 21.36; H136 1.07 6.05 20.74; H137 -0.32 6.57 19.76; C138 3.65 11.88 19.33; N139 3.29 10.67 20.04; C140 4.42 9.81 20.32; H141 2.77 12.49 19.14; H142 4.12 11.65 18.36; H143 4.37 12.49 19.90; H144 4.09 8.89 20.82; H145 4.95 9.51 19.40; H146 5.15 10.30 20.99; C147 0.14 9.47 23.37; N148 1.41 9.72 22.72; C149 2.49 9.80 23.68; H150 -0.68 9.46 22.64; H151 0.12 8.50 23.90; H152 -0.10 10.25 24.12; H153 3.44 9.99 23.18; H154 2.33 10.61 24.41; H155 2.60 8.87 24.26", "the path's end": "Ge112 1.02 11.97 15.44; O115 0.77 11.03 16.83; H116 -1.39 10.16 16.75; Zr119 0.96 9.31 17.96; C120 -1.99 11.04 18.46; N121 -1.54 9.85 17.71; C122 -2.57 8.81 17.69; H123 -2.95 11.42 18.10; H124 -2.09 10.78 19.51; H125 -1.23 11.82 18.36; H126 -2.72 8.42 18.70; H127 -2.24 7.99 17.05; H128 -3.54 9.18 17.32; C129 0.59 7.53 15.81; N130 0.45 7.47 17.25; C131 -0.04 6.20 17.72; H132 -0.38 7.43 15.29; H133 1.03 8.49 15.50; H134 1.25 6.74 15.43; H135 -0.15 6.21 18.81; H136 0.65 5.38 17.46; H137 -1.02 5.94 17.28; C138 3.83 10.39 17.72; N139 3.00 9.21 17.67; C140 3.78 8.04 17.34; H141 3.24 11.28 17.93; H142 4.36 10.56 16.77; H143 4.61 10.31 18.50; H144 3.15 7.15 17.30; H145 4.28 8.14 16.36; H146 4.57 7.85 18.09; C147 -0.30 9.03 20.77; N148 0.87 9.43 20.02; C149 1.94 9.84 20.91; H150 -1.09 8.67 20.10; H151 -0.07 8.21 21.47; H152 -0.72 9.86 21.37; H153 2.83 10.12 20.34; H154 1.64 10.71 21.52; H155 2.22 9.04 21.60"}, "run_times": ["search for the lowest product with the learned potential PET-MAD and D3(BJ), 5 runs (117 to 155 atoms): 473 to 1,245 s each on 16 vCPUs (AMD EPYC, Intel Xeon).", "first guesses at the step's saddles with the learned potential PET-MAD and D3(BJ), 5 runs (117 to 155 atoms): 321 to 1,092 s each on 16 vCPUs (AMD EPYC, Intel Xeon).", "relaxations with a learned potential, and not DFT, 6 runs (115 to 155 atoms): 29 to 92 s each on one shared H100.", "checks of the proposed structures with the learned potential PET-MAD and D3(BJ), 6 runs (117 to 155 atoms): 31 to 672 s each on 8 vCPUs (AMD EPYC, Intel Xeon).", "search for the step's paths with the learned potential PET-MAD and D3(BJ) (155 atoms): 5,533 s on 16 vCPUs (Intel Xeon).", "searches for saddles and their ends with a learned potential, and not DFT, 3 runs (155 atoms): 42 to 318 s each on one shared H100.", "single points of a molecule or a capped cluster in HSE06-D3(BJ), ωB97M-V, r²SCAN+rVV10, in a triple-zeta basis, in PySCF, 2 runs (7 to 10 atoms): 35 to 40 s each on 8 vCPUs (AMD EPYC, Intel Xeon).", "single points of a molecule or a capped cluster in HSE06-D3(BJ), ωB97M-V, r²SCAN+rVV10, in a triple-zeta basis, in PySCF, 4 runs (34 to 44 atoms): 373 to 1,033 s each on 16 vCPUs (AMD EPYC, Intel Xeon)."]}